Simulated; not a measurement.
{"formula": "NbIr3", "space_group": "P6_3/mmc", "property": "orbital make-up of the electronic states", "method": {"name": "r²SCAN, with Löwdin's projections of the states", "program": "our DFT code", "known_error": "In our tests on 61 crystals, our DFT code and VASP agreed within 0.05 eV on a centre and 1 point on a share nine times in ten, but another choice of orbitals often changes a share by 10 to 60% of itself, and typically moves a centre by 0.1 eV, or by 0.3 for an early metal's d and 0.7 for a metal's p."}, "notes": ["Our DFT code projects the states on free atoms' orbitals, made orthogonal by Löwdin's method, and our own script averages over energy, so counts and shares are approximate.", "A shell's centre is the mean energy of the middle 80% of its filled states, over all its element's atoms, and its marks are the means around their 10% and 90% points. Its count includes its share of the bonds, so a formally empty shell has one too.", "Energies are from the Fermi level, and states are counted down to −12 eV, or −17 for Nb 4d. A shell may have gaps between its marks, so its centre is a mean and needn't be a level. Weight in a distant band can pull a mark far out, and the centre too.", "Densities of states are of both spins, and are converged to about 5%, except beside narrow peaks and in dips. Those at the Fermi level are averaged over about 0.1 eV, so beside a steep edge they take in its tail.", "The rest of the states lies in shells that aren't named, such as most elements' outer s, or in no orbital, as between the atoms. Most metals' empty p shells aren't projected on, so their neighbours' counts and shares take in part of that weight.", "These states are calculated without spin–orbit coupling, which would split Ir 5d."], "caution": "The crystal's structure or ground state is in some doubt; see the notes after the results.", "structure": {"cell": {"a": 5.545, "c": 4.453}, "sites": [["Nb", "2c", "1/3", "2/3", 0.25], ["Ir", "6h", 0.836, 0.672, 0.25]], "relaxed_in": "r²SCAN", "starting_structure": "a calculated one from the Materials Project"}, "values": {"filled_shells": {"Nb 4d": {"electrons_per_atom": 4.2, "centre_eV": -3.45, "lower_mark_eV": -6.5, "upper_mark_eV": -1.0}, "Ir 5d": {"electrons_per_atom": 7.8, "centre_eV": -3.63, "lower_mark_eV": -6.2, "upper_mark_eV": -1.1}}, "states_at_the_fermi_level_per_eV_per_atom": 0.35, "mean_states_per_eV_per_atom_in_ranges_from_the_fermi_level": {"−1.5 to 0 eV": 0.82, "−0.3 to 0 eV": 0.37, "0 to 0.3 eV": 0.36, "0 to 1.5 eV": 0.6}, "shares_at_the_fermi_level_percent": {"Ir 5d": 77, "Nb 4d": 10, "the rest": 13}, "states_at_the_fermi_level_per_eV_per_atom_of_its_element": {"Nb 4d": 0.15, "Ir 5d": 0.36}}, "ground_state": {"method": "r²SCAN", "program": "our DFT code", "energy_above_hull_meV_per_atom": 7, "magnetic_order": "none"}, "notes_on_the_results": {"notes": ["Within 1.5 eV of the Fermi level the density of states, per eV and atom and averaged over about 0.1 eV, is highest (1.37) at −0.95 eV. Within 1.5 eV of the Fermi level it is lowest (0.35) at +0.10 eV.", "The remaining notes are on the crystal's structure and ground state.", "The crystal lies 7 meV per atom above another structure of this formula, one built by analogy with a form of NbRh₃, in space group P6_3/mmc too but with its atoms arranged differently."]}, "run_times": {"this_property": ["Our DFT code, r²SCAN single point with density of states (8 atoms, 8×8×8 k-mesh, 2,940-point k-mesh for the density of states): 43 s on 4 vCPUs (AMD EPYC)."]}}